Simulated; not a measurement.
{"formula": "LaLu3S6", "space_group": "P2_1/m", "property": "refractive index and optical absorption", "method": {"name": "r²SCAN by independent particles, moved to HSE06's gap, without excitons, local fields, phonons or spin–orbit coupling", "program": "dft", "known_error": "In our tests on 54 crystals with direct gaps over 1.2 eV, it missed the refractive index measured below the gap by 3% on average, while Abbe numbers were about a quarter too high, and absorption near the edge was often only half the measured."}, "notes": ["r²SCAN misplaces the f levels of La, so the transitions from or to them are unreliable.", "The onsets share the error of HSE06's gap. In our tests on 150 semiconductors to which it gave 1 to 4 eV, HSE06 missed the measured gap by 0.3 eV on average, and was up to about 1 eV too narrow in ionic ones.", "The remaining notes are on the crystal's structure and ground state.", "The gap in r²SCAN is typically 20 to 30% too narrow, by our tests."], "caution": "Some of these results are doubtful; see the notes after them.", "structure": {"cell": {"a": 10.967, "b": 3.946, "c": 11.205, "beta": 109.06}, "sites": [["La", "2e", 0.0523, 0.25, 0.1974], ["Lu", "2e", 0.1614, 0.25, 0.589], ["Lu", "2e", 0.4468, 0.25, 0.3343], ["Lu", "2e", 0.6783, 0.25, 0.0002], ["S", "2e", 0.1234, 0.25, 0.9639], ["S", "2e", 0.3915, 0.25, 0.5555], ["S", "2e", 0.4778, 0.25, 0.1114], ["S", "2e", 0.7267, 0.25, 0.7684], ["S", "2e", 0.7994, 0.25, 0.2513], ["S", "2e", 0.9183, 0.25, 0.5893]], "relaxed_in": "r²SCAN", "starting_structure": "a calculated one from the Materials Project"}, "values": {"refractive_index_at_long_wavelengths": 2.52, "electronic_permittivity": 6.34, "refractive_index_at_589_nm": 2.68, "refractive_index_at_589_nm_by_polarisation": {"at 9° from a": 2.66, "along b": 2.69, "nearly perpendicular to the ab plane": 2.69}, "birefringence_at_long_wavelengths": 0.023, "birefringence_at_589_nm": 0.028, "abbe_number": null, "onset_of_direct_absorption_at_1_per_μm_eV": 2.54, "onset_above_band_gap_eV": 0.76, "onset_of_direct_absorption_at_10_per_μm_eV": 3.73, "direct_absorption_at_589_nm_per_μm": 0.035, "efficiency_of_an_ideal_solar_cell_0.5_μm_thick_by_direct_absorption_percent": 8.7}, "ground_state": {"method": "r²SCAN", "program": "dft", "energy_above_hull_meV_per_atom": 0, "magnetic_order": "none"}, "notes_on_the_results": {"notes": ["Every transition is moved up by 0.47 eV, which makes the least direct gap 1.78 eV, as in HSE06. That is also its band gap.", "The transition across r²SCAN's least direct gap, at Γ, is forbidden or nearly so: its Kane energy 2|p|²/m is under 0.01 eV. The first transition at that point whose mean Kane energy is 1 eV or more lies 1.81 eV higher.", "Direct absorption that is under 1 per μm, but can still matter in a thick piece, begins at the least direct gap of 1.78 eV.", "Some polarisation reaches 1 per μm at 2.41 eV, and at 2.67 eV all of them do, a spread of 0.26 eV. The first polarisation lies at 30° from c and the last along b, 90° apart. In between, the strongest absorption falls back to 1.5 per μm, at 2.61 eV.", "Up to 9 eV, the mean ε₂, smoothed by 0.1 eV, has a peak of 9.4 at 5.9 eV.", "Light of 589 nm lies above the direct gap, so the index there is the real part of a complex one, which we haven't tested and which can change fast with the wavelength. The mean index rises by 0.1540 from 656 to 486 nm, for an Abbe number of 10.9, which doesn't count, since the crystal absorbs at or near those wavelengths.", "Sunlight (AM1.5G) offers 20.1 mA/cm² above the band gap of 1.78 eV, of which a film 500 nm thick on a mirror, with no reflection at its front, absorbs 6.5. With only the radiative loss of a perfect absorber with that gap, a film's efficiency would be 8.7%."]}, "run_times": {"this_property": ["HSE06 single point with band energies (20 atoms, 48 k-points, bands at 2 k-points): 65 s on 32 vCPUs (AMD EPYC).", "r²SCAN single point with independent-particle optics (20 atoms, 48 k-points, 261 bands, k·p interpolation between the k-points): 4.2 min on 4 vCPUs (AMD EPYC).", "r²SCAN single point with independent-particle optics (20 atoms, 48 k-points, 1 k-point for the optics, 84 empty bands): 45 s on 4 vCPUs (AMD EPYC).", "Together these used 55 vCPU-minutes."]}}